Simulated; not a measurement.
{"fragment": "Al(CH2CHCH2)Cl", "formula": "AlC3H5Cl", "face": "NiAl(100)", "about": "Part of a network of reactions for the thermal atomic layer deposition of NiAl on itself. The slab was cut from the crystal at rev-vdW-DF2's lattice (a = 2.881 Å), and is 8.6 Å thick, with its lowest 57% of atoms held and Al outermost. In rev-vdW-DF2 its surface energy is 26% above that of the lowest face that was tried, (110), at chemical potentials midway between those of the film's equilibria with its two neighbouring solids. In rev-vdW-DF2's tests of this slab with Cl, CO and an adatom, a finer k-mesh than the energies' moved an energy of adsorption by up to 0.02 eV (1.4%), a wider cell (where the site was the same) by 0.007 eV (0.4%), and more held layers by 0.03 eV (1.9%), where the percentages are of those energies' mean size.", "method": "Plane-wave PAW DFT. rev-vdW-DF2 made the structures and vibrations, from starts that learned potentials proposed, and r²SCAN+rVV10, optB88-vdW and RPBE are single points on those structures. optB88-vdW is close kin to rev-vdW-DF2, so their agreement shows little, and RPBE has no dispersion, so it binds large fragments too weakly. A star marks what is adsorbed. Each fragment is alone in its cell on a clean face, where a film that grows is crowded and rough. Energies are electronic, with no zero-point energy unless they say so. The slab is Al48Ni36, with its lowest 48 atoms held, in a cell of 1.00 nm² by 25 Å, with a dipole correction. Its k-mesh is 2×2 shifted for structures and 3×3 shifted for energies, which are extrapolated from a Gaussian smearing of 0.2 eV. Each energy had a search for lower electronic states. rev-vdW-DF2's also tested for a magnet, and the other methods have spin only where it found one. Free molecules and solids were relaxed in rev-vdW-DF2 too, in cells and meshes of their own, and each method has one cutoff for them and the slab. Atoms count as bonded within 1.22 times the sum of their covalent radii plus 0.1 Å, and hollows of different stacking aren't told apart. Wavenumbers are with the slab held still, so by the reduced mass the stretch of a bond to one of its atoms is too low, by up to about half where that atom is much the lighter.", "search": "The learned potential PET-MAD relaxed 112 starts, which were made by docking it at random sites. It then tried 96 changes to the lowest. Another learned potential relaxed 144 more starts. DFT relaxed 5 of the proposed structures.", "known_errors": ["Against 9 binding energies of H, O and small molecules on Ru, Rh and Ir, derived from measurements, the mean absolute error was 0.33 eV (29% of the mean size) in rev-vdW-DF2, 0.49 (43%) in r²SCAN+rVV10, 0.33 (29%) in optB88-vdW and 0.29 (25%) in RPBE. In rev-vdW-DF2, all of them were too strong. RPBE's error is mostly that of NH₃ and two alkanes, which it binds too weakly or not at all. In rev-vdW-DF2, 7 differences between them of over 0.2 eV (0.61 on average) were 25% off, and 100% had the right sign. So rev-vdW-DF2 missed our pass mark (0.2 eV and 25%, with differences under 50% off and 85% right in sign). Trends between faces are barely tested. No measured case had a halogen, a precursor or a large ligand, or was on Mo or a compound.", "In all 26 whole reactions that were checked against tabulated enthalpies (of metal halides, carbonyls and RuO₄), all four methods put the way from the gaseous precursor to the film too far uphill, by a mean 1.6 to 1.9 eV a molecule (47% to 57% of the mean size). Their spread doesn't show this error, and how it's shared among the steps is unknown.", "A random 75 early fragments were searched again, about three times as hard and from another seed. In rev-vdW-DF2 that found a state over 0.1 eV lower (3% of a mean formation energy) in 6 of them, by at most 0.8 eV. The larger ones among them had had about 50 to 65 starts on PET-MAD, where later ones have 112."], "first_starts_that_became_something_else_on_PET-MAD": {"Al(CH2CHCH2)* + Cl*": 4, "AlCl* + CH2CHCH2*": 2}, "formation_energy_eV": {"reaction": "Al(solid) + 3 CH4(g) + HCl(g) → Al(CH2CHCH2)Cl* + 4 H2(g)", "rev-vdW-DF2": -0.17, "r²SCAN+rVV10": 0.0, "optB88-vdW": -0.39, "RPBE": 1.07, "range": "1.46 eV, 358% of their mean size (0.39 eV without RPBE)", "signs": "differ, but only by RPBE's"}, "in_rev-vdW-DF2": {"bonded": "Al to 4 Al; C to 1 Al (×3)", "bonds_to_the_slab_Å": {"Al1–Al(s)": [2.7, 2.71, 2.73, 2.74], "C2–Al(s)": [2.03], "C5–Al(s)": [2.04], "C7–Al(s)": [2.13]}, "own_bonds_Å": {"C2–C5": 1.55, "Al1–C7": 2.39, "C5–C7": 1.55, "Al1–Cl10": 2.15}, "bader_charge_e": -1.96, "bader_charges_e": {"Al1": 0.91, "C2": -0.65, "C5": -0.57, "C7": -0.82, "Cl10": -0.82}, "work_function_eV": {"clean": 4.22, "with_it": 4.81}, "largest_move_of_a_slab_atom_Å": 0.22, "poses_and_their_eV_above_it_on_the_structures_mesh": [["Al to 4 Al; C to 1 Al (×3)", 0.0], ["Al to 2 Al; C to 1 Al (×2); Cl to 1 Al", 0.1], ["Al to 4 Al; C to 1 Al (×2); Cl to 1 Al", 0.11], ["Al to 2 Al; C to 1 Al (×2)", 0.18], ["Al to 4 Al; C to 1 Al (×3); Cl to 1 Al", 0.19]], "structure_Å": "Al1 0.00 0.00 1.88; C2 -1.69 -3.56 2.01; H3 -0.82 -3.27 2.62; H4 -2.16 -4.42 2.52; C5 -2.74 -2.42 1.91; H6 -3.50 -2.53 2.70; C7 -2.17 -0.98 2.05; H8 -2.98 -0.26 2.27; H9 -1.56 -0.96 2.99; Cl10 0.54 0.18 3.95; Al(s) 0.46 -1.87 -0.04; Al(s) -0.41 1.99 0.10; Al(s) 1.92 0.43 -0.02; Al(s) -1.96 -0.37 0.02; Al(s) -1.19 -4.20 0.15; Al(s) -3.61 -2.66 0.08"}, "run_times": ["a search for a fragment's poses with the learned potential PET-MAD (94 atoms): 697 s on 16 vCPUs (AMD EPYC).", "relaxations with a learned potential, and not DFT (94 atoms): 36 s on one shared H100.", "rev-vdW-DF2 relaxation of a slab, 6 runs (84 to 94 atoms): 50 to 298 s each on 16 vCPUs (AMD EPYC, Intel Xeon).", "rev-vdW-DF2 single point on a slab, with a search for lower electronic states, 3 runs (84 to 94 atoms): 25 to 542 s each on 16 vCPUs (AMD EPYC, Intel Xeon).", "r²SCAN+rVV10 single point on a slab, with a search for lower electronic states, 2 runs (84 to 94 atoms): 127 to 214 s each on 16 vCPUs (AMD EPYC, Intel Xeon).", "optB88-vdW single point on a slab, with a search for lower electronic states, 2 runs (84 to 94 atoms): 37 to 46 s each on 16 vCPUs (AMD EPYC).", "RPBE single point on a slab, with a search for lower electronic states, 2 runs (84 to 94 atoms): 58 to 104 s each on 16 vCPUs (Intel Xeon).", "rev-vdW-DF2 force constants of an adsorbate by finite differences in the DFT code, 2 runs (94 atoms): 575 to 830 s each on 16 vCPUs (AMD EPYC, Intel Xeon)."]}